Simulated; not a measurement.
{"formula": "HgRhTeO6", "space_group": "C2/c", "property": "band gap", "method": {"name": "HSE06, without phonons or spin–orbit coupling", "program": "dft", "known_error": "In our one test on a magnet of a 4d or 5d metal HSE06's gap was about 2 eV wider than the measured one, and in 44 magnetic insulators of 3d metals it missed by 0.7 eV on average."}, "notes": ["HSE06's band edges were sought on its k-mesh, at points where the ground state's bands lie at or near their edges, and where its own levels pointed to a narrower gap. So a place that symmetry doesn't fix is usually taken from those bands, and is only rough.", "Spin–orbit coupling, which is left out, may change this gap.", "An atomic sphere holds only a third to three quarters of a 4d or 5d ion's spin.", "Coordinates of k are in the reciprocal axes of the conventional cell.", "The remaining notes are on the crystal's structure and ground state.", "The magnetic orders were compared without spin–orbit coupling, which is strong on Rh, and can change which is lowest.", "r²SCAN can choose the wrong magnetic order, or give one to a crystal that really has none."], "caution": "Some of these results are doubtful; see the notes after them.", "structure": {"cell": {"a": 5.242, "b": 8.961, "c": 9.835, "beta": 90.13}, "sites": [["Hg", "4a", 0, 0, 0], ["Rh", "4e", 0, 0.3394, 0.25], ["Te", "4e", 0, 0.6769, 0.25], ["O", "8f", 0.1326, 0.4864, 0.6431], ["O", "8f", 0.1784, 0.1771, 0.6393], ["O", "8f", 0.1879, 0.1973, 0.1401]], "relaxed_in": "r²SCAN", "starting_structure": "a calculated one from the Alexandria database"}, "values": {"band_gap_eV": 1.46, "gap_type": "direct", "valence_top_at": "near k = (0, 0.56, 0)", "conduction_bottom_at": "near k = (0, 0.56, 0)", "least_direct_gap_eV": 1.46, "band_gap_with_spin_orbit_eV": null, "sizes_of_the_largest_moments_within_atomic_spheres_μB": {"Rh": 0.53, "O": 0.13}}, "ground_state": {"method": "r²SCAN", "program": "dft", "energy_above_hull_meV_per_atom": 30, "band_gap_eV": 0.12, "band_gap_with_spin_orbit_eV": 0.11, "magnetic_order": "ferromagnetic"}, "notes_on_the_results": {"notes": ["Both edges belong to the minority spin.", "The conduction bands are as low at the zone-boundary point k = (0, 1, 0), to within 0.01 eV.", "HSE06 can hold up moments and open a false gap in a compound of a 4d or 5d metal that is really a metal, as many ruthenates and molybdates are.", "HSE06 with spin–orbit coupling isn't set up here for magnets. The change that the coupling makes in r²SCAN would leave a gap of 1.45 eV, but what it does to this partly filled shell there needn't hold in HSE06.", "The remaining notes are on the crystal's structure and ground state.", "The crystal's relaxation began in space group P-31c with 18 atoms in the primitive cell, and didn't keep that symmetry."]}, "run_times": {"this_property": ["HSE06 single point with band energies, 2 runs (18 atoms, 32 k-points, bands at 9 k-points, spin-polarised): 97 s to 1.9 min each on 16 vCPUs (Intel Xeon)."]}}